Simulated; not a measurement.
{"formula": "Y2Pd3PtSi4", "space_group": "P-4m2", "property": "electric field gradients and quadrupole couplings", "method": {"name": "r²SCAN", "program": "our DFT code", "known_error": "These runs use's own PAW data, which differ from the ground state's."}, "notes": ["The gradients are for atoms at rest. Vzz is the tensor's principal value of largest size. A coupling is the size of eQVzz/h, for the isotope's tabulated quadrupole moment Q (Stone, IAEA, INDC(NDS)-0833, 2021). A site's number counts its element's sites in the structure's order.", "Spin–orbit coupling is left out, which can move the gradients at and beside Pt. In our tests it moved some heavy elements' by next to nothing, and Bi's in Bi₂Se₃ by over half.", "We haven't compared a gradient at Pt with measurement, so the known error doesn't cover it."], "structure": {"cell": {"a": 4.142, "c": 9.95}, "sites": [["Y", "2g", 0, 0.5, 0.2526], ["Pd", "1a", 0, 0, 0], ["Pd", "2g", 0, 0.5, 0.6259], ["Pt", "1b", 0.5, 0.5, 0], ["Si", "1c", 0.5, 0.5, 0.5], ["Si", "1d", 0, 0, 0.5], ["Si", "2g", 0, 0.5, 0.8667]], "relaxed_in": "r²SCAN", "starting_structure": "a calculated one from the Alexandria database"}, "values": {"sites": {"Y": {"Vzz_1e21_V_per_m2": 2.1, "asymmetry": 0.24}, "Pd1": {"Vzz_1e21_V_per_m2": 1.63, "asymmetry": 0.0, "isotope": "105Pd", "quadrupole_coupling_size_MHz": 25.9, "highest_NQR_line_MHz": 7.78}, "Pd2": {"Vzz_1e21_V_per_m2": null}, "Pt": {"Vzz_1e21_V_per_m2": -9.7, "asymmetry": 0.0, "Vzz_axis": "along c"}, "Si1": {"Vzz_1e21_V_per_m2": -3.32, "asymmetry": 0.0}, "Si2": {"Vzz_1e21_V_per_m2": -3.24, "asymmetry": 0.0}, "Si3": {"Vzz_1e21_V_per_m2": 0.55, "asymmetry": 0.31}}}, "ground_state": {"method": "r²SCAN", "program": "our DFT code", "energy_above_hull_meV_per_atom": 61, "magnetic_order": "none"}, "notes_on_the_results": {"notes": ["In 10²¹ V/m², Vzz comes out as −0.16 (asymmetry 0.05) at Pd2. That isn't given as a value, since it changes much with the k-points.", "By Löwdin's projections in our DFT code, Pt's d orbitals hold 8.97 electrons, and dxy + dx²−y² − (dxz + dyz)/2 − dz² is −0.04, with z along the axis of Vzz. These counts move charge from anions to cations, so they compare only between sites with like neighbours, and to about 0.03 electron. A positive imbalance makes Vzz more positive, but uneven p orbitals, which aren't counted, often outweigh it.", "The gradient at Pd1 and Pt is what is left of large parts that cancel. In our repeats of gradients over 0.3 × 10²¹ V/m² that passed our other checks, our DFT code's and VASP's sizes differed by over a quarter at 3 of 36 sites of Pd.", "At Y, Pd1, Si1, Si2 and Si3, a coarser mesh of k-points may change the gradient by up to a quarter, or by 0.04 × 10²¹ V/m² where it is small."]}, "run_times": {"this_property": ["Our DFT code, r²SCAN single point with electric field gradients (10 atoms, 2,352 k-points): 94 s on 4 vCPUs (Intel Xeon).", "Our DFT code, r²SCAN single point with electric field gradients on a coarser k-mesh as a check (10 atoms, 1,152 k-points): 88 s on 4 vCPUs (Intel Xeon).", "Our DFT code, r²SCAN single point (10 atoms, 576 k-points): 34 s on 4 vCPUs (AMD EPYC).", "Together these used 14 vCPU-minutes."]}}